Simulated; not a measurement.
{"formula": "Tl2Cu(SeO4)2·6H2O", "space_group": "P2_1/c", "property": "electric field gradients and quadrupole couplings", "method": {"name": "r²SCAN+U (U = 3 eV on Cu)", "program": "dft", "known_error": "In our tests on 74 crystals, none a known magnet or with a U, 83 quadrupole couplings lay typically 10% from the measured ones, but small ones can be far off, and in four salts with nearly degenerate d orbitals Fe's Mössbauer splittings were mostly 1.6 to 3 times too large."}, "notes": ["The gradients are for atoms at rest. Vzz is the tensor's principal value of largest size. A coupling is the size of eQVzz/h, for the isotope's tabulated quadrupole moment Q (Stone, IAEA, INDC(NDS)-0833, 2021). A site's number counts its element's sites in the structure's order.", "Spin–orbit coupling is left out, which can move the gradients at and beside Tl. In our tests it moved some heavy elements' by next to nothing, and Bi's in Bi₂Se₃ by over half.", "We haven't compared a gradient at Tl with measurement, so the known error doesn't cover it.", "The gradients are those of the magnetic state, whose order, uneven filling of the orbitals or slight distortion can give a site a gradient or an asymmetry that the structure's symmetry forbids. Where it makes a site's atoms differ, the largest is given. An NQR line leaves out the hyperfine field of that order, which would split it.", "Our tests had no ²H. Where water or a CH₃, NH₃ or NH₄ group turns, a measured coupling is an average, and can be far smaller.", "The remaining notes are on the crystal's structure and ground state.", "In our tests on ten oxides and oxychlorides of divalent Cu, the gap in r²SCAN with a U missed measured ones by 0.4 eV on average, and was from 1.0 too narrow to 0.4 too wide.", "r²SCAN+U can choose the wrong magnetic order, or give one to a crystal that really has none.", "Where Cu is beyond divalent, the gap and the moments can be false: r²SCAN with a U gave both to LaCuO₃, whose films are paramagnetic metals (Wang et al., arXiv:2504.07369, 2025)."], "caution": "Some of these results are doubtful; see the notes after them.", "values": {"sites": {"Tl": {"Vzz_1e21_V_per_m2": -2.24, "asymmetry": 0.96}, "Cu": {"Vzz_1e21_V_per_m2": -22.0, "asymmetry": 0.43, "Vzz_axis": "at 90° to its shortest bond (to O)", "isotope": "63Cu", "quadrupole_coupling_size_MHz": 117, "highest_NQR_line_MHz": 60.1}, "H1": {"Vzz_1e21_V_per_m2": 3.47, "asymmetry": 0.1, "isotope": "2H", "quadrupole_coupling_size_MHz": 0.24, "highest_NQR_line_MHz": 0.186}, "H2": {"Vzz_1e21_V_per_m2": 3.33, "asymmetry": 0.11, "isotope": "2H", "quadrupole_coupling_size_MHz": 0.23, "highest_NQR_line_MHz": 0.179}, "H3": {"Vzz_1e21_V_per_m2": 3.27, "asymmetry": 0.12, "isotope": "2H", "quadrupole_coupling_size_MHz": 0.226, "highest_NQR_line_MHz": 0.176}, "H4": {"Vzz_1e21_V_per_m2": 3.09, "asymmetry": 0.13, "isotope": "2H", "quadrupole_coupling_size_MHz": 0.214, "highest_NQR_line_MHz": 0.167}, "H5": {"Vzz_1e21_V_per_m2": 3.22, "asymmetry": 0.12, "isotope": "2H", "quadrupole_coupling_size_MHz": 0.222, "highest_NQR_line_MHz": 0.173}, "H6": {"Vzz_1e21_V_per_m2": 3.12, "asymmetry": 0.12, "isotope": "2H", "quadrupole_coupling_size_MHz": 0.216, "highest_NQR_line_MHz": 0.168}, "Se": {"Vzz_1e21_V_per_m2": -1.8, "asymmetry": 0.66}, "O1": {"Vzz_1e21_V_per_m2": 16.9, "asymmetry": 0.06, "isotope": "17O", "quadrupole_coupling_size_MHz": 10.5, "highest_NQR_line_MHz": 3.14}, "O2": {"Vzz_1e21_V_per_m2": -11.8, "asymmetry": 0.92, "isotope": "17O", "quadrupole_coupling_size_MHz": 7.32, "highest_NQR_line_MHz": 1.96}, "O3": {"Vzz_1e21_V_per_m2": -12.2, "asymmetry": 0.74, "isotope": "17O", "quadrupole_coupling_size_MHz": 7.55, "highest_NQR_line_MHz": 2.08}, "O4": {"Vzz_1e21_V_per_m2": 17.2, "asymmetry": 0.05, "isotope": "17O", "quadrupole_coupling_size_MHz": 10.6, "highest_NQR_line_MHz": 3.19}, "O5": {"Vzz_1e21_V_per_m2": -12.9, "asymmetry": 0.58, "isotope": "17O", "quadrupole_coupling_size_MHz": 8.01, "highest_NQR_line_MHz": 2.27}, "O6": {"Vzz_1e21_V_per_m2": 16.6, "asymmetry": 0.06, "isotope": "17O", "quadrupole_coupling_size_MHz": 10.3, "highest_NQR_line_MHz": 3.09}, "O7": {"Vzz_1e21_V_per_m2": 16.8, "asymmetry": 0.05, "isotope": "17O", "quadrupole_coupling_size_MHz": 10.4, "highest_NQR_line_MHz": 3.12}}}, "structure": {"cell": {"a": 6.305, "b": 12.478, "c": 9.34, "beta": 104.55}, "sites": [["Tl", "4e", 0.3459, 0.1509, 0.6286], ["Cu", "2a", 0, 0, 0], ["H", "4e", 0.0098, 0.1899, 0.8362], ["H", "4e", 0.0708, 0.6005, 0.7821], ["H", "4e", 0.0891, 0.1216, 0.2329], ["H", "4e", 0.3141, 0.6362, 0.5324], ["H", "4e", 0.3112, 0.0865, 0.1944], ["H", "4e", 0.3255, 0.5557, 0.404], ["Se", "4e", 0.2713, 0.6363, 0.1044], ["O", "4e", 0.0307, 0.6714, 0.1304], ["O", "4e", 0.0376, 0.1158, 0.8113], ["O", "4e", 0.1579, 0.1077, 0.1512], ["O", "4e", 0.2415, 0.5656, 0.9524], ["O", "4e", 0.2838, 0.5614, 0.4988], ["O", "4e", 0.4058, 0.5612, 0.2443], ["O", "4e", 0.4186, 0.7445, 0.0972]], "relaxed_in": "r²SCAN+U (U = 3 eV on Cu)", "starting_structure": "a calculated one from the Materials Project"}, "ground_state": {"method": "r²SCAN+U", "program": "dft", "energy_above_hull_meV_per_atom": 0, "magnetic_order": "ferromagnetic", "kind_of_order_is_decided_in_this_method": false}, "notes_on_the_results": {"notes": ["By Löwdin's projections, Cu's d orbitals hold 9.20 electrons, and dxy + dx²−y² − (dxz + dyz)/2 − dz² is −0.73, with z along the axis of Vzz. These counts move charge from anions to cations, so they compare only between sites with like neighbours, and to about 0.03 electron. A positive imbalance makes Vzz more positive, but uneven p orbitals, which aren't counted, often outweigh it.", "Where the asymmetry is near 1, Vzz's sign and axis say little.", "The remaining notes are on the crystal's structure and ground state.", "The magnetic order is undecided, since the lowest states are too close to rank with confidence.", "The electrons with a U may settle in several states, and this is the lowest that a search found in this cell."]}, "run_times": {"this_property": ["r²SCAN+U single point with electric field gradients (62 atoms, 72 k-points, spin-polarised): 2.3 min on 16 vCPUs (Intel Xeon).", "r²SCAN+U single point (62 atoms, 72 k-points, spin-polarised): 3.8 min on 16 vCPUs (Intel Xeon).", "Together these used 97 vCPU-minutes."]}}